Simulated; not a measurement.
{"formula": "ZrGeF6", "space_group": "Fm-3m", "property": "Bader charges", "method": {"name": "r²SCAN, with Bader's analysis of the density", "program": "our DFT code", "known_error": "In our tests on over 100 crystals, our DFT code's and VASP's mean charges of an element differed by 0.01 e in the median, and by about 0.3 e at most, in perchlorates, where our DFT code's match a calculation with all the electrons."}, "notes": ["A Bader charge is not an oxidation state: in a salt it's usually smaller, and in an alloy it also counts how the atoms share the space.", "Our own script averages the atoms' charges, and gives any maximum of the density on a bond between two like atoms of a non-metal or metalloid to those atoms.", "The remaining notes are on the crystal's structure and ground state.", "The gap of a halide in r²SCAN is typically 25 to 35% too narrow, by our tests."], "caution": "The crystal's structure or ground state is in some doubt; see the notes after the results.", "values": {"mean_charges_e": {"Zr": 2.9, "Ge": 1.65, "F": -0.76}, "mean_basin_volumes_Å3": {"Zr": 9.9, "Ge": 14.5, "F": 17.3}}, "structure": {"cell": {"a": 8.504}, "sites": [["Zr", "4a", 0, 0, 0], ["Ge", "4b", 0.5, 0.5, 0.5], ["F", "24e", 0.2371, 0, 0]], "relaxed_in": "r²SCAN", "starting_structure": "a calculated one from the Alexandria database"}, "ground_state": {"method": "r²SCAN", "program": "our DFT code", "energy_above_hull_meV_per_atom": 119, "magnetic_order": "none"}, "notes_on_the_results": {"notes": ["The basins leave out 16% of the cell, where the density is under 0.001 electrons per bohr³.", "The remaining notes are on the crystal's structure and ground state.", "Another structure of this formula, one built by analogy with a form of ZrSnF₆, in space group P2/c, lies 106 meV per atom below the crystal."]}, "run_times": {"this_property": ["Our DFT code, r²SCAN single point with Bader charges (8 atoms, 6×6×6 k-mesh): 4 s on 4 vCPUs (AMD EPYC)."]}}